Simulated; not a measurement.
{"formula": "Zr3O3N2", "space_group": "Cmcm", "property": "infrared spectrum", "method": {"name": "r²SCAN, from the harmonic vibrations at Γ and the Born charges", "program": "dft", "known_error": "In our tests of r²SCAN on 200 measured infrared and Raman lines of 41 crystals, half of the frequencies were within 1.6% and nine in ten within 7%, soft ones worst, but no intensity was compared with a measurement."}, "notes": ["By symmetry, the optical modes are 8Ag + 5B1g + 3B2g + 8B3g, seen in Raman spectra alone; 7B1u + 7B2u + 4B3u, seen in infrared spectra alone; and 3Au, seen in neither.", "Only a few kinds of bond are examined in naming a mode's motion, so it may also stretch others.", "The lines are at their harmonic, transverse frequencies. Stability away from Γ wasn't calculated. Intensities are areas, averaged over directions and for a mole of the formula as it's written. A relative one has the largest as 100, and is null where symmetry forbids the line. Brackets give the direction of the field that is absorbed. Only the main shares of the kinetic energy are given.", "The remaining notes are on the crystal's structure and ground state.", "The gap in r²SCAN is typically 20 to 30% too narrow, by our tests."], "structure": {"cell": {"a": 4.048, "b": 10.643, "c": 10.646}, "sites": [["Zr", "4c", 0, 0.1909, 0.25], ["Zr", "8f", 0, 0.1434, 0.5577], ["O", "4c", 0, 0.753, 0.25], ["O", "8f", 0, 0.0436, 0.1156], ["N", "8f", 0, 0.2987, 0.0789]], "relaxed_in": "r²SCAN", "starting_structure": "a calculated one from the Materials Project"}, "values": {"infrared_active_lines": 18, "strongest_line_cm-1": 434, "its_intensity_km_per_mol": 4933, "total_intensity_km_per_mol": 13471, "highest_polar_longitudinal_frequency_cm-1": 782, "lines": [{"frequency_cm-1": 114, "symmetry": "Au", "relative_intensity": null, "raman_active": false, "kinetic_energy": "Zr 78%, O 17%"}, {"frequency_cm-1": 114, "symmetry": "B1u (∥ c)", "relative_intensity": 0, "raman_active": false, "kinetic_energy": "Zr 82%"}, {"frequency_cm-1": 123, "symmetry": "B1g", "relative_intensity": null, "raman_active": true, "kinetic_energy": "Zr 89%"}, {"frequency_cm-1": 131, "symmetry": "Ag", "relative_intensity": null, "raman_active": true, "kinetic_energy": "Zr 86%"}, {"frequency_cm-1": 145, "symmetry": "B2g", "relative_intensity": null, "raman_active": true, "kinetic_energy": "O 91%"}, {"frequency_cm-1": 164, "symmetry": "B3g", "relative_intensity": null, "raman_active": true, "kinetic_energy": "Zr 98%"}, {"frequency_cm-1": 165, "symmetry": "B3u (∥ a)", "relative_intensity": 0, "raman_active": false, "kinetic_energy": "Zr 97%"}, {"frequency_cm-1": 173, "symmetry": "B1g", "relative_intensity": null, "raman_active": true, "kinetic_energy": "O 62%, Zr 37%"}, {"frequency_cm-1": 197, "symmetry": "B2g", "relative_intensity": null, "raman_active": true, "kinetic_energy": "Zr 90%"}, {"frequency_cm-1": 199, "symmetry": "B2u (∥ b)", "relative_intensity": 0, "raman_active": false, "kinetic_energy": "Zr 88%"}, {"frequency_cm-1": 207, "symmetry": "Ag", "relative_intensity": null, "raman_active": true, "kinetic_energy": "Zr 96%"}, {"frequency_cm-1": 211, "symmetry": "B1g", "relative_intensity": null, "raman_active": true, "kinetic_energy": "Zr 67%, O 32%"}, {"frequency_cm-1": 222, "symmetry": "B2u (∥ b)", "relative_intensity": 0, "raman_active": false, "kinetic_energy": "Zr 83%, O 16%"}, {"frequency_cm-1": 229, "symmetry": "Au", "relative_intensity": null, "raman_active": false, "kinetic_energy": "O 83%, Zr 16%"}, {"frequency_cm-1": 230, "symmetry": "B3g", "relative_intensity": null, "raman_active": true, "kinetic_energy": "Zr 77%, O 16%"}, {"frequency_cm-1": 246, "symmetry": "B3u (∥ a)", "relative_intensity": 2, "raman_active": false, "kinetic_energy": "O 90%"}, {"frequency_cm-1": 277, "symmetry": "B1u (∥ c)", "relative_intensity": 13, "raman_active": false, "kinetic_energy": "Zr 88%"}, {"frequency_cm-1": 291, "symmetry": "B3g", "relative_intensity": null, "raman_active": true, "kinetic_energy": "Zr 95%"}, {"frequency_cm-1": 305, "symmetry": "B1u (∥ c)", "relative_intensity": 61, "raman_active": false, "kinetic_energy": "O 66%, Zr 22%", "motion": "stretches Zr–O"}, {"frequency_cm-1": 308, "symmetry": "Ag", "relative_intensity": null, "raman_active": true, "kinetic_energy": "O 53%, Zr 43%"}, {"frequency_cm-1": 321, "symmetry": "B2u (∥ b)", "relative_intensity": 0, "raman_active": false, "kinetic_energy": "O 72%", "motion": "stretches Zr–O"}, {"frequency_cm-1": 330, "symmetry": "B1u (∥ c)", "relative_intensity": 0, "raman_active": false, "kinetic_energy": "O 54%, N 35%", "motion": "stretches Zr–O and Zr–N"}, {"frequency_cm-1": 357, "symmetry": "Ag", "relative_intensity": null, "raman_active": true, "kinetic_energy": "Zr 65%, O 35%"}, {"frequency_cm-1": 393, "symmetry": "B3g", "relative_intensity": null, "raman_active": true, "kinetic_energy": "O 91%", "motion": "stretches Zr–O"}, {"frequency_cm-1": 397, "symmetry": "B2u (∥ b)", "relative_intensity": 25, "raman_active": false, "kinetic_energy": "O 58%, N 28%", "motion": "stretches Zr–O"}, {"frequency_cm-1": 434, "symmetry": "B3u (∥ a)", "relative_intensity": 100, "raman_active": false, "kinetic_energy": "O 44%, N 42%", "motion": "stretches Zr–N and Zr–O"}, {"frequency_cm-1": 457, "symmetry": "Ag", "relative_intensity": null, "raman_active": true, "kinetic_energy": "O 58%, N 36%", "motion": "stretches Zr–O"}, {"frequency_cm-1": 459, "symmetry": "B1u (∥ c)", "relative_intensity": 3, "raman_active": false, "kinetic_energy": "O 68%, N 17%, Zr 15%", "motion": "stretches Zr–O"}, {"frequency_cm-1": 475, "symmetry": "B1g", "relative_intensity": null, "raman_active": true, "kinetic_energy": "O 74%, N 21%", "motion": "stretches Zr–O"}, {"frequency_cm-1": 476, "symmetry": "B3g", "relative_intensity": null, "raman_active": true, "kinetic_energy": "O 51%, N 40%", "motion": "stretches Zr–O"}, {"frequency_cm-1": 480, "symmetry": "B2u (∥ b)", "relative_intensity": 46, "raman_active": false, "kinetic_energy": "O 48%, N 42%", "motion": "stretches Zr–O"}, {"frequency_cm-1": 511, "symmetry": "B3g", "relative_intensity": null, "raman_active": true, "kinetic_energy": "N 51%, O 46%"}, {"frequency_cm-1": 516, "symmetry": "Au", "relative_intensity": null, "raman_active": false, "kinetic_energy": "N 94%", "motion": "stretches Zr–N"}, {"frequency_cm-1": 516, "symmetry": "Ag", "relative_intensity": null, "raman_active": true, "kinetic_energy": "O 57%, N 40%", "motion": "stretches Zr–O"}, {"frequency_cm-1": 546, "symmetry": "Ag", "relative_intensity": null, "raman_active": true, "kinetic_energy": "N 81%, O 18%", "motion": "stretches Zr–N"}, {"frequency_cm-1": 547, "symmetry": "B1u (∥ c)", "relative_intensity": 6, "raman_active": false, "kinetic_energy": "N 75%, O 23%", "motion": "stretches Zr–N"}, {"frequency_cm-1": 575, "symmetry": "B3g", "relative_intensity": null, "raman_active": true, "kinetic_energy": "N 62%, O 36%", "motion": "stretches Zr–N and Zr–O"}, {"frequency_cm-1": 587, "symmetry": "B3u (∥ a)", "relative_intensity": 9, "raman_active": false, "kinetic_energy": "O 50%, N 48%", "motion": "stretches Zr–N and Zr–O"}, {"frequency_cm-1": 610, "symmetry": "B2g", "relative_intensity": null, "raman_active": true, "kinetic_energy": "N 99%", "motion": "stretches Zr–N"}, {"frequency_cm-1": 632, "symmetry": "B2u (∥ b)", "relative_intensity": 1, "raman_active": false, "kinetic_energy": "N 49%, O 43%", "motion": "stretches Zr–N and Zr–O"}, {"frequency_cm-1": 640, "symmetry": "B1g", "relative_intensity": null, "raman_active": true, "kinetic_energy": "N 77%, O 22%", "motion": "stretches Zr–N"}, {"frequency_cm-1": 640, "symmetry": "B1u (∥ c)", "relative_intensity": 1, "raman_active": false, "kinetic_energy": "O 60%, N 40%", "motion": "stretches Zr–O"}, {"frequency_cm-1": 699, "symmetry": "B3g", "relative_intensity": null, "raman_active": true, "kinetic_energy": "O 58%, N 32%", "motion": "stretches Zr–O"}, {"frequency_cm-1": 707, "symmetry": "Ag", "relative_intensity": null, "raman_active": true, "kinetic_energy": "O 64%, N 36%", "motion": "stretches Zr–O"}, {"frequency_cm-1": 708, "symmetry": "B2u (∥ b)", "relative_intensity": 3, "raman_active": false, "kinetic_energy": "N 52%, O 44%", "motion": "stretches Zr–O and Zr–N"}]}, "ground_state": {"method": "r²SCAN", "program": "dft", "energy_above_hull_meV_per_atom": 7, "magnetic_order": "none"}, "notes_on_the_results": {"notes": ["The Born charges, as means over directions and each element's atoms, are 5.10 for Zr, −2.73 for O and −3.55 for N. A line's dipole needn't follow from the mean Born charges, since their principal values run from 4.10 to 7.29 for Zr, from −4.51 to −0.94 for O and from −5.03 to −2.32 for N."]}, "run_times": {"this_property": ["r²SCAN DFPT Γ-point phonons, permittivity and Born charges with their ground state (16 atoms, 48 k-points, further k-points of its own for the field's response): 45 s on 16 vCPUs (AMD EPYC)."]}}